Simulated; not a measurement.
{"formula": "La3CuZn2", "space_group": "P4/mmm", "property": "Bader charges", "method": {"name": "r²SCAN, with Bader's analysis of the density", "program": "our DFT code", "known_error": "In our tests on over 100 crystals, our DFT code's and VASP's mean charges of an element differed by 0.01 e in the median, and by about 0.3 e at most, in perchlorates, where our DFT code's match a calculation with all the electrons."}, "notes": ["Sites are numbered by element in the order of the structure's list, and are given only where an element's atoms differ by 0.05 e or more.", "A Bader charge is not an oxidation state: in a salt it's usually smaller, and in an alloy it also counts how the atoms share the space.", "Our own script averages the atoms' charges, and gives any maximum of the density on a bond between two like atoms of a non-metal or metalloid to those atoms.", "Electrons between the atoms, as in an electride, count as an atom's unless the density has a maximum there."], "values": {"mean_charges_e": {"La": 1.15, "Cu": -1.25, "Zn": -1.1}, "charges_of_unlike_sites_e": {"La1": 1.11, "La2": 1.17}, "mean_basin_volumes_Å3": {"La": 25.2, "Cu": 25.3, "Zn": 26.7}}, "structure": {"cell": {"a": 3.729, "c": 11.1}, "sites": [["La", "1a", 0, 0, 0], ["La", "2g", 0, 0, 0.3403], ["Cu", "1d", 0.5, 0.5, 0.5], ["Zn", "2h", 0.5, 0.5, 0.1675]], "relaxed_in": "r²SCAN", "starting_structure": "a calculated one from the Alexandria database"}, "ground_state": {"method": "r²SCAN", "program": "our DFT code", "energy_above_hull_meV_per_atom": 21, "magnetic_order": "none"}, "run_times": {"this_property": ["Our DFT code, r²SCAN single point with Bader charges (6 atoms, 588 k-points): 13 s on 4 vCPUs (AMD EPYC)."]}}